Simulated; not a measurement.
{"formula": "CaNiZn", "space_group": "Imma", "property": "relaxed structure and formation energy", "method": {"name": "r²SCAN", "program": "dft", "known_error": "On alloys and other crystals with few anions or none in our tests, it missed measured formation enthalpies by 0.05 eV per atom and volumes by 1.5% on average. Its competing phases and elements may have used any of our builds. Put on one zero, their energies agreed within 0.13 meV per atom in nine of ten, but about one magnetic run in fifty ended in another state."}, "notes": ["A learned potential took the relaxation's first steps, and DFT finished it. No distortion of lower symmetry was looked for, except any that an order of spins or orbitals brings, so the crystal may be unstable against one.", "The hull is built from a list of measured and predicted phases of these elements, in the same method. Most of those were relaxed by a learned potential and then loosely by DFT, which in a few left the potential's cell as it was.", "In our tests the cohesive energies of 22 transition metals missed by 0.4 eV per atom on average, and a compound carries its elements' errors in proportion.", "The states at the Fermi level are averaged over about 0.1 eV.", "The formation energy is relative to fcc Ca, ferromagnetic fcc Ni and hcp Zn."], "structure": {"cell": {"a": 5.324, "b": 5.367, "c": 7.186}, "sites": [["Ca", "4e", 0, 0.25, 0.6336], ["Ni", "4a", 0, 0, 0], ["Zn", "4c", 0.25, 0.25, 0.25]], "relaxed_in": "r²SCAN", "before_relaxation": {"source": "a calculated one from the Alexandria database", "space_group": "Imma", "cell": {"a": 5.355, "b": 5.41, "c": 7.34}, "sites": [["Ca", "4e", 0, 0.25, 0.6319], ["Ni", "4a", 0, 0, 0], ["Zn", "4c", 0.25, 0.25, 0.25]]}}, "values": {"formation_energy_eV_per_atom": -0.195, "energy_above_hull_meV_per_atom": 49, "cohesive_energy_eV_per_atom": 2.93, "band_gap_eV": 0.0, "states_at_fermi_level_per_eV_per_atom": 0.59, "unenhanced_sommerfeld_coefficient_mJ_per_K2_per_mol_of_atoms": 1.4, "density_g_per_cm3": 5.31, "volume_Å3_per_atom": 17.11, "magnetic_order": "none", "dimensions_of_bonding": 3, "is_polar": false, "nearest_neighbours_Å": {"Ni–Zn": 2.61, "Ca–Ni": 2.96}, "neighbours": {"Ca": "6 Ni (2 at 2.96 and 4 at 3.13 Å), 6 Zn (2 at 3.06 and 4 at 3.11 Å) and 4 Ca (2 at 3.14 and 2 at 3.30 Å)", "Ni": "4 Zn at 2.61 Å, 2 Ni at 2.68 Å and 6 Ca (2 at 2.96 and 4 at 3.13 Å) [icosahedron]", "Zn": "4 Ni at 2.61 Å, 2 Zn at 2.66 Å and 6 Ca (2 at 3.06 and 4 at 3.11 Å) [icosahedron]"}, "lowest_mixture_of_other_formulas": [{"formula": "Ca2Ni2Zn3", "space_group": "C2/m", "share_of_atoms": 0.583, "formation_energy_eV_per_atom": -0.274, "structure_is_from": "OQMD"}, {"formula": "Ca2Ni2Zn", "space_group": "Immm", "share_of_atoms": 0.417, "formation_energy_eV_per_atom": -0.2, "structure_is_from": "OQMD"}], "energy_above_that_mixture_meV_per_atom": 49}, "notes_on_the_results": {"notes": ["Another structure of this formula, one built by analogy with a form of CaPdZn, in space group Pnma, lies 13 meV per atom below the crystal. That structure has a formation energy of −0.207 eV per atom and 18.1 Å³ per atom, and is listed with 12 atoms in its primitive cell. On its own mesh of k-points, that structure's gap is zero in r²SCAN.", "No lower state came from starting with parallel or opposed spins."]}, "run_times": {"relaxation_and_ground_state": ["The learned potential PET-OMat, first guess at the structure, which DFT may not use (6 atoms): 14 s on 4 vCPUs (AMD EPYC).", "r²SCAN single point, 11 runs: from 7 s (6 atoms, 300 k-points, light settings) to 24 s (6 atoms, 300 k-points, spin-polarised, light settings) on 4 vCPUs (Intel Xeon), summing to 2.6 min.", "r²SCAN single point, 2 runs (12 atoms, 192 k-points, spin-polarised, light settings): 13 to 18 s each on 16 vCPUs (Intel Xeon).", "r²SCAN relaxation (6 atoms, 7×7×7 k-mesh, 5 steps): 14 s on 4 vCPUs (Intel Xeon).", "r²SCAN single point with band energies (6 atoms, 432 k-points, bands at 326 k-points): 13 s on 16 vCPUs (Intel Xeon).", "Together these used 24 vCPU-minutes."]}}